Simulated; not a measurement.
{"formula": "Ti3Ni2Cu", "space_group": "Cmmm", "property": "a calculation that gave no result", "of": {"calculation": "magnetocrystalline anisotropy", "settings": {"functional": "r2SCAN", "self-consistent": false}}, "method": {"name": "magnetocrystalline anisotropy, for the crystal as relaxed in r²SCAN", "program": "dft"}, "notes": ["The remaining notes are on the crystal's structure and ground state.", "r²SCAN can give a metal moments that are too large, or that the real one lacks, and can choose the wrong order."], "caution": "The crystal's structure or ground state is in some doubt; see the notes after the results.", "structure": {"cell": {"a": 4.226, "b": 12.886, "c": 3.025}, "sites": [["Ti", "2a", 0, 0, 0], ["Ti", "4i", 0, 0.3255, 0], ["Ni", "4j", 0, 0.1503, 0.5], ["Cu", "2c", 0.5, 0, 0.5]], "relaxed_in": "r²SCAN", "starting_structure": "a calculated one from the Alexandria database"}, "ground_state": {"method": "r²SCAN", "program": "dft", "energy_above_hull_meV_per_atom": 74, "magnetic_order": "antiferromagnetic", "kind_of_order_is_decided_in_this_method": false}, "notes_on_the_results": {"notes": ["The anisotropy is not settled, since the spins' response to spin–orbit coupling could not be solved.", "The remaining notes are on the crystal's structure and ground state.", "The magnetic order is undecided, since the lowest states are too close to rank with confidence."]}, "run_times": {"this_calculation": ["r²SCAN single point with force-theorem magnetic anisotropy, stopped by an error (12 atoms, 294 k-points, spin-polarised): 76 s on 16 vCPUs (Intel Xeon)."]}}